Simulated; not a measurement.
{"formula": "Bi7O5F11", "space_group": "C2", "property": "relaxed structure and ground state", "method": {"name": "HSEsol", "program": "dft", "in_general": "The crystal is relaxed with density functional theory in a plane-wave PAW code, using HSEsol, a hybrid of PBEsol with a quarter of exact exchange at short range, with spin. DFT starts from a learned potential's guess (PET-MAD or PET-OMat) where that lies near the starting structure, and from the starting structure too where the guess goes far. A few collinear magnetic orders are tried wherever a moment survives, and the relaxation keeps the starting symmetry unless such an order lowers it. All this is at 0 K, for perfectly ordered crystals, without zero-point energy, spin–orbit coupling, a Hubbard U or long-range dispersion forces. Here r²SCAN relaxes each crystal first and searches its magnetic orders. HSEsol then relaxes it again on a coarser k-mesh, and its energy is corrected to the usual mesh by the change that r²SCAN shows between the two. In HSE06, where we tested it, that leaves an error of about 2 meV per atom in an insulator, and up to 20 in a metal. Where both functionals give a crystal no moments and a gap of over 0.15 eV, and r²SCAN shows that the coarser mesh displaces its structure, that is corrected in the same way.", "caveats": ["Spin–orbit coupling, which is left out, may narrow this gap. In our tests on 266 insulators with bismuth, pooled over methods from PBE and r²SCAN to hybrids and G₀W₀, it took 0.45 eV off the gap in the median, and up to 1.7.", "HSEsol keeps HSE06's screening length, which HSE06's authors chose partly by its agreement with 13 solids' measured band gaps, and this crystal may have been among them."]}, "values": {"volume_Å3_per_atom": 14.55, "density_g_per_cm3": 8.69, "formation_energy_eV_per_atom": -2.067, "band_gap_eV": 5.29, "least_direct_gap_eV": 5.29, "magnetic_order": "none"}, "structure": {"cell": {"a": 13.429, "b": 5.511, "c": 9.089, "beta": 95.75}, "sites": [["Bi", "2a", 0, 0, 0], ["Bi", "4c", 0.069, 0.6099, 0.7119], ["Bi", "4c", 0.125, 0.0231, 0.4209], ["Bi", "4c", 0.1927, 0.5973, 0.1392], ["O", "2b", 0, 0.8113, 0.5], ["O", "4c", 0.057, 0.8251, 0.2259], ["O", "4c", 0.1064, 0.7308, 0.9501], ["F", "2b", 0, 0.3037, 0.5], ["F", "4c", 0.0576, 0.3352, 0.2166], ["F", "4c", 0.1424, 0.9696, 0.6917], ["F", "4c", 0.1803, 0.2449, 0.9816], ["F", "4c", 0.1892, 0.6623, 0.4645], ["F", "4c", 0.244, 0.9642, 0.2429]], "relaxed_in": "HSEsol", "starting_structure": "a measured one from the Crystallography Open Database", "before_relaxation": {"space_group": "C2", "cell": {"a": 13.524, "b": 5.529, "c": 9.189, "beta": 96.17}, "sites": [["Bi", "2a", 0, 0, 0], ["Bi", "4c", 0.0689, 0.6034, 0.7129], ["Bi", "4c", 0.1258, 0.0182, 0.4208], ["Bi", "4c", 0.1939, 0.5904, 0.1396], ["O", "2b", 0, 0.7394, 0.5], ["O", "4c", 0.076, 0.8084, 0.23], ["O", "4c", 0.101, 0.7234, 0.958], ["F", "2b", 0, 0.3204, 0.5], ["F", "4c", 0.053, 0.3134, 0.215], ["F", "4c", 0.141, 0.9934, 0.703], ["F", "4c", 0.181, 0.2354, 0.983], ["F", "4c", 0.195, 0.6744, 0.446], ["F", "4c", 0.245, 0.9864, 0.233]]}}, "measured": ["Measured at 293 K: a = 13.524 Å, b = 5.529 Å, c = 9.189 Å and β = 96.17° (European Journal of Solid State and Inorganic Chemistry 31, 943, 1994; COD 6000685). The relaxed volume is 2.0% smaller. In the measured cell, the relaxed fractional coordinates put the farthest atom 0.38 Å from its measured place. One F atom's nearest neighbours in the measured crystal include O at 2.32 Å, and in the relaxed one those two lie 2.80 Å apart."], "notes_on_the_results": {"notes": ["Relaxed Bi₇O₅F₁₁: space group C2, 23 atoms in the primitive cell, 14.55 Å³ per atom, 8.69 g/cm³", "Neighbours: Bi1 has 4 O (2 at 2.14 and 2 at 2.33 Å) and 4 F (2 at 2.75 and 2 at 2.79 Å). Bi2 has 3 O (1 at 2.19, 1 at 2.27 and 1 at 2.33 Å) and 5 F at 2.23 to 2.91 Å [1 more F at 3.40 Å]. Bi3 has 6 F at 2.19 to 2.72 Å and 2 O at 2.20 and 2.22 Å. Bi4 has 2 O at 2.11 and 2.41 Å and 5 F at 2.27 to 2.66 Å [1 more F at 2.98 Å]. O1 and O2 have 4 Bi at 2.19 to 2.41 Å. O3 has 3 Bi (1 at 2.11, 1 at 2.14 and 1 at 2.27 Å). F1 and F2 have 4 Bi at 2.41 to 2.75 Å. F3 and F6 have 3 Bi at 2.23 to 2.66 Å. F4 has 3 Bi (1 at 2.27, 1 at 2.41 and 1 at 2.79 Å, the nearest two 124° apart). F5 has 4 Bi (1 at 2.19 and 3 at 2.72 to 2.98 Å). The shortest Bi–Bi distance is 3.54 Å.", "DFT ends in this structure both from the starting structure and from a learned potential's guess. Those two relaxations were in r²SCAN, from whose result HSEsol went on.", "Formation energy: −2.067 eV per atom, from rhombohedral Bi (space group R-3m), O₂ molecules and F₂ molecules.", "Magnetism: no moments.", "r²SCAN had relaxed the crystal to 14.89 Å³ per atom.", "Band gap (HSEsol): 5.29 eV, direct, at the zone-boundary point k = (1, 0, 0). Spin–orbit coupling, which is left out, may narrow this gap. In our tests on 266 insulators with bismuth, pooled over methods from PBE and r²SCAN to hybrids and G₀W₀, it took 0.45 eV off the gap in the median, and up to 1.7. On this structure r²SCAN's gap is 4.62 eV, and direct. Here k is in the reciprocal axes of the conventional cell."]}, "run_times": {"this_calculation": ["The learned potential PET-MAD, first guess at the structure, which DFT may not use (23 atoms): 12 s on 4 vCPUs (AMD EPYC).", "r²SCAN single point, 3 runs (23 atoms): from 7 s (12 k-points) to 36 s (30 k-points, spin-polarised) on 4 vCPUs (AMD EPYC), summing to 79 s.", "r²SCAN single point, 2 runs (23 atoms): 9 s (120 k-points) and 13 s (108 k-points) on 16 vCPUs (AMD EPYC).", "r²SCAN relaxation, 2 runs (23 atoms, 7 steps): 11 s (24 k-points) and 17 s (30 k-points) on 16 vCPUs (AMD EPYC).", "HSEsol relaxation (23 atoms, 12 k-points, 7 steps): 7.3 min on 16 vCPUs (AMD EPYC).", "r²SCAN single point with band energies, 2 runs (23 atoms, 30 k-points): 13 s (bands at 49 k-points) and 14 s (bands at 78 k-points) on 16 vCPUs (AMD EPYC).", "HSEsol single point with band energies (23 atoms, 24 k-points, bands at 5 k-points): 2.0 min on 16 vCPUs (AMD EPYC).", "Together these used 2.9 vCPU-hours."]}}